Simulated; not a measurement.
{"formula": "MgAlO(PO4)", "space_group": "P2_1/c", "property": "lattice thermal conductivity", "of": {"temperature_K": 600}, "method": {"name": "the phonons' Boltzmann equation with three-phonon, four-phonon and isotope scattering, and wave-like tunnelling between branches, on forces from r²SCAN", "program": "The DFT code, phono3py 4.13 and FourPhonon 1.3, with our own scripts for the force constants", "known_error": "In our test of r²SCAN near 300 K on 44 crystals that are bonded in three dimensions, it lay typically 13% above single crystals' measured values and 50% above polycrystals', and one in ten was off by a factor of 2."}, "notes": ["The crystal is taken as perfectly ordered, and any mixing of its elements on one kind of site, as in a solid solution, would usually lower the conductivity, and greatly if their masses differ widely.", "The conductivity is a mean over directions, for the perfect lattice as it is at 0 K, whether or not that survives to this temperature.", "The force constants were fitted to the forces in 70 randomly displaced supercells, with Born charges found by perturbation theory with r²SCAN.", "The strongest bonds set the cubic forces' share, which says little of a loosely held atom.", "The carriers' medians are weighted by the heat that each mode carries, and that of the free path needn't be the product of the other two. These medians follow whichever modes still carry the heat, so more scattering can raise them.", "Branches are counted from the lowest at each wavevector.", "The phonons' mesh has 175 wavevectors, and a listed mode's share of the heat is that of all its equivalent wavevectors together. The modes nearest Γ also stand for the longer waves that the mesh misses, so their shares, and those of the lowest frequencies, depend on the mesh. The four-phonon rates are sampled at random, so the lifetime and share of a mode that is scattered mostly that way can be far off.", "Tunnelling between branches is in the conductivity, and is left out of the shares of the heat and of the medians.", "An element's sites are numbered in the order in which the structure lists them.", "Wavevectors q are in the reciprocal axes of the conventional cell.", "The remaining notes are on the crystal's structure and ground state.", "The gap in r²SCAN is typically 20 to 30% too narrow, by our tests."], "structure": {"cell": {"a": 7.111, "b": 10.342, "c": 5.454, "beta": 98.51}, "sites": [["Mg", "4e", 0.0154, 0.1421, 0.1162], ["Al", "4e", 0.36, 0.1747, 0.5573], ["P", "4e", 0.2188, 0.5983, 0.9327], ["O", "4e", 0.0857, 0.6846, 0.0599], ["O", "4e", 0.1107, 0.5457, 0.688], ["O", "4e", 0.2688, 0.2191, 0.2554], ["O", "4e", 0.2853, 0.015, 0.6069], ["O", "4e", 0.3914, 0.6768, 0.8819]], "relaxed_in": "r²SCAN", "starting_structure": "a calculated one from the Materials Project"}, "values": {"conductivity_W_per_m_K": 4.7, "conductivity_by_axis_W_per_m_K": {"a": 4.3, "b": 4.7, "c": 5.1}, "principal_conductivities_W_per_m_K": [4.2, 4.7, 5.3], "isotopically_pure_conductivity_W_per_m_K": 4.8, "conductivity_in_100_nm_grains_W_per_m_K": 3.6, "conductivity_by_axis_within_one_100_nm_grain_W_per_m_K": {"a": 3.3, "b": 3.5, "c": 3.9}, "frequency_below_which_heat_is_carried_in_100_nm_grains_cm-1": {"50%": 83, "90%": 271}, "percent_of_heat_by_the_lowest_three_branches_in_100_nm_grains": 64, "lattice_thermal_diffusivity_mm2_per_s": 1.7, "isochoric_heat_capacity_MJ_per_m3_K": 2.86, "heat_carriers": {"median_free_path_nm": 31, "median_speed_km_per_s": 3.8, "median_lifetime_ps": 6.8, "percent_of_heat_capacity_that_carries_half_the_heat": 0.54}, "frequency_below_which_heat_is_carried_cm-1": {"50%": 73, "90%": 226}, "percent_of_heat_by_frequency_cm-1": {"0 to 50": 29, "50 to 100": 42, "100 to 150": 11, "150 to 200": 6, "200 to 250": 3, "250 to 300": 3, "300 to 350": 1, "over 350": 4}, "percent_of_heat_by_branch": {"1": 33, "2": 25, "3": 16, "4": 3, "5": 2, "6": 1, "7 to 96": 20}, "modes_that_carry_the_most_heat": [{"branch": 1, "at": "q = (0, 1/5, 0)", "equivalent_wavevectors": 2, "frequency_cm-1": 26, "speed_km_per_s": 4.0, "lifetime_ps": 66, "percent_of_heat": 4.0}, {"branch": 2, "at": "q = (0, 0, 1/7)", "equivalent_wavevectors": 2, "frequency_cm-1": 38, "speed_km_per_s": 4.3, "lifetime_ps": 33, "percent_of_heat": 3.6}, {"branch": 1, "at": "q = (1/5, 1/5, 0)", "equivalent_wavevectors": 4, "frequency_cm-1": 43, "speed_km_per_s": 4.0, "lifetime_ps": 22, "percent_of_heat": 3.5}, {"branch": 1, "at": "q = (1/5, 0, 0)", "equivalent_wavevectors": 2, "frequency_cm-1": 33, "speed_km_per_s": 3.8, "lifetime_ps": 31, "percent_of_heat": 2.9}, {"branch": 1, "at": "q = (0, 0, 1/7)", "equivalent_wavevectors": 2, "frequency_cm-1": 30, "speed_km_per_s": 3.6, "lifetime_ps": 34, "percent_of_heat": 2.7}, {"branch": 3, "at": "q = (0, 0, 1/7)", "equivalent_wavevectors": 2, "frequency_cm-1": 62, "speed_km_per_s": 6.8, "lifetime_ps": 9.3, "percent_of_heat": 2.5}, {"branch": 3, "at": "q = (0, 1/5, 1/7)", "equivalent_wavevectors": 4, "frequency_cm-1": 78, "speed_km_per_s": 6.7, "lifetime_ps": 6.0, "percent_of_heat": 2.5}, {"branch": 2, "at": "q = (0, 1/5, 1/7)", "equivalent_wavevectors": 4, "frequency_cm-1": 48, "speed_km_per_s": 4.4, "lifetime_ps": 12, "percent_of_heat": 2.2}], "heat_capacity_weighted_anharmonic_linewidth_percent_of_frequency": 2.8, "cubic_forces_at_classical_thermal_displacements_percent_of_harmonic": 18, "four_phonon_percent_of_heat_carrying_phonons_scattering": 15, "tunnelling_percent_of_conductivity": 16}, "ground_state": {"method": "r²SCAN", "program": "dft", "energy_above_hull_meV_per_atom": 0, "magnetic_order": "none"}, "notes_on_the_results": {"notes": ["The direction of the lowest principal value lies 15° from a.", "The conductivity would be 19% higher without four-phonon scattering, and unchanged in the relaxation-time approximation.", "Our own correction for the longest sound waves, which phono3py's mesh samples poorly, gives 15% of the conductivity.", "The grains' walls are taken to scatter every phonon. The conductivity in grains includes 0.75 W/(m K) of tunnelling, which was calculated again with the walls' scattering added to the modes' widths. The values by axis within one grain include tunnelling.", "Tunnelling isn't calculated again for the mean values without four-phonon scattering and with one isotope of each element, but is held at 0.74 W/(m K).", "By the fitted force constants, the lowest optical mode at Γ is 85 cm⁻¹, with 57% of its kinetic energy on O (36% on O3) and 28% on Al; and the lowest mode of the waves that double the cell, at q = (0, 1/2, 0), is 62 cm⁻¹, with 51% of its kinetic energy on O (16% on O3 and 11% on O5), 21% on Al, 16% on P and 13% on Mg. A mode can be low because its atoms are heavy, so these shares needn't show which atom is held most loosely.", "A separate calculation of its harmonic spectrum, by frozen waves, found no imaginary mode at its own wavevectors."]}, "run_times": {"this_property": ["Drawing of randomly displaced supercells: 3 s on 4 vCPUs (Intel Xeon).", "r²SCAN single point, 68 runs: from 7 s (160 atoms, 2 k-points) to 32 s (160 atoms, 6 k-points) on 16 vCPUs (AMD EPYC), summing to 15 min.", "r²SCAN single point, 6 runs (96 atoms, 2 k-points): 16 to 18 s each on 4 vCPUs (AMD EPYC), summing to 98 s.", "r²SCAN DFPT permittivity and Born charges with their ground state (32 atoms, 36 k-points, further k-points of its own for the field's response): 26 s on 16 vCPUs (AMD EPYC).", "phono3py and FourPhonon, phonon Boltzmann transport with three-phonon scattering and randomly sampled four-phonon processes, after a fit of force constants to given forces (32 atoms, 175 three-phonon q-points): 9.6 min on 16 vCPUs (Intel Xeon).", "Together these used 6.8 vCPU-hours."]}}